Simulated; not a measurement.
{"formula": "ZnSe", "space_group": "F-43m", "property": "point defect", "of": {"defect": "Se on Zn's site"}, "method": {"name": "r²SCAN supercell at one k-point, searched from several starting structures in PBEsol, corrected for its size, and set against HSE06's band edges, with the energies of the states that are stable or nearly so from a larger supercell of 128 atoms", "program": "VASP 6.6.1, with our DFT code for the band edges and the permittivity, and pydefect 0.10.1 for the correction", "known_error": "This sort of defect wasn't checked systematically, but donors' levels deeper than 0.1 eV were 0.4 eV from measured ones on average, and anion vacancies' 0.6 eV; formation energies were 0.5 eV off for Schottky and Frenkel pairs, nearly all in halides, and a like calculation of neutral oxygen vacancies was 0.8 eV off; those tests had no larger supercell."}, "notes": ["The remaining notes are on the crystal's structure and ground state.", "The gap in r²SCAN is typically 20 to 30% too narrow, by our tests."], "caution": "Some of these results are doubtful; see the notes after them.", "values": {"host_band_gap_eV": 2.42, "stable_charges": [2, 1, 0, -1, -2], "transition_levels": [{"charges": "+2/+1", "above_valence_band_eV": 0.2, "below_conduction_band_eV": 2.21}, {"charges": "+1/0", "above_valence_band_eV": 0.67, "below_conduction_band_eV": 1.74}, {"charges": "0/-1", "above_valence_band_eV": 1.79, "below_conduction_band_eV": 0.62}, {"charges": "-1/-2", "above_valence_band_eV": 1.91, "below_conduction_band_eV": 0.51}], "formation_energy_with_fermi_level_at_valence_band_top_eV": {"+2": 0.91, "+1": 1.12, "0": 1.79, "-1": 3.58, "-2": 5.49}, "formation_energy_with_fermi_level_in_mid_gap_eV": 1.79, "growth_for_these_energies": {"favours_the_defect": "most", "chemical_potentials_from_elements_at_0_K_eV": {"Se": 0.0, "Zn": -1.7}, "in_equilibrium_with": ["elemental Se"]}, "opposite_growth": {"chemical_potentials_from_elements_at_0_K_eV": {"Se": -1.7, "Zn": 0.0}, "in_equilibrium_with": ["elemental Zn"], "adds_to_formation_energy_eV": 3.4}, "unpaired_electrons": {"+2": 0, "+1": 1, "0": 0, "-1": 1, "-2": 0}, "capture_of_a_carrier": {"charge_before": 1, "captures": "electron", "zero_phonon_line_eV": 1.74, "relaxation_energy_eV": 0.41, "mean_phonon_energy_meV": 22, "huang_rhys_factor": null, "classical_barrier_to_nonradiative_capture_eV": 1.08, "emission_peak_if_radiative_eV": 1.33, "emission_width_at_300_K_eV": 0.35}}, "structure": {"cell": {"a": 5.666}, "sites": [["Zn", "4a", 0, 0, 0], ["Se", "4c", 0.25, 0.25, 0.25]], "relaxed_in": "r²SCAN", "starting_structure": "a measured one from the Crystallography Open Database"}, "ground_state": {"method": "r²SCAN", "program": "our DFT code", "energy_above_hull_meV_per_atom": 0, "magnetic_order": "none"}, "notes_on_the_results": {"notes": ["Charges from +4 to −2 were calculated, in a supercell of 54 atoms whose images lie 12.0 Å apart. There, at one mean-value k-point, away from Γ, VASP relaxed 27 defect structures with PBEsol, and then, with r²SCAN, the best at each charge that the defect held. A relaxation stops, often at its first step in the second functional, once it is predicted to gain under 4 meV more in the first or 8 meV in the second, and that gain is counted. One that runs out of steps may have up to 50 meV left. The size correction (after Kumagai and Oba) uses a static permittivity of 9.5.", "Aligned by the mean electrostatic potential, HSE06's valence-band top lies 0.33 eV below r²SCAN's, and its conduction-band bottom 0.22 eV above r²SCAN's, whose gap is 1.86 eV with the supercell's settings. Unless it is said below, a deep level stays put while those edges move, so its depth changes by that edge's shift.", "With r²SCAN, VASP also relaxed the states that are stable or nearly so in a larger supercell, of 128 atoms whose images lie 16.0 Å apart, and corrected them likewise. That changed their energies by +0.06 eV at +2, +0.11 eV at +1, +0.05 eV at 0, +0.22 eV at −1 and +0.27 eV at −2. The results include those changes, while the structures, the relaxation that follows a capture and any other state's energy are the first cell's. Counting from the valence-band top, the first cell alone gave (+2/+1) at 0.16 eV; (+1/0) at 0.73 eV; (0/−1) at 1.62 eV; (−1/−2) at 1.85 eV. A still larger cell might move (0/−1) by up to as much again, either way.", "At a charge of +2, it has 4 Se at 2.51 to 2.67 Å, where Zn had 4 Se at 2.45 Å. At a charge of +1, with one unpaired electron and 82% of the atoms' spin on two Se, it has 4 Se at 2.51 to 3.04 Å, where Zn had 4 Se at 2.45 Å, and lies 0.6 Å off the site. At a charge of 0, it has 3 Se at 2.50 to 2.58 Å, where Zn had 4 Se at 2.45 Å (of which 1 Se is now 3.25 Å away), and lies 0.9 Å off the site. At a charge of −1, with one unpaired electron and 63% of the atoms' spin on one Se, it has 2 Se at 2.53 Å, where Zn had 4 Se at 2.45 Å (of which 2 Se are now 3.12 to 3.29 Å away), and lies 1.3 Å off the site. At a charge of −2, it has 2 Zn at 2.52 Å and 2 Se at 2.51 to 2.74 Å, where Zn had 4 Se at 2.45 Å (of which 2 Se are now 3.45 Å away), and lies 1.6 Å off the site, and one Se atom has moved 1.3 Å away from the defect's site.", "At a charge of +1 the defect can capture an electron from the conduction-band bottom, which frees 1.74 eV. The atoms then move, by 11.4 amu^½ Å in mass-weighted distance, and give 0.41 eV to phonons, so the emission peaks at 1.33 eV. Of that relaxation, 0.09 eV is the correction for the cell's size, mostly for the ions' polarisation beyond it. The motion and its forces are only those within the cell. By the forces that set off that motion, the phonons' mean energy is 22 meV, and so the Huang–Rhys factor is 19. That makes the band 0.22 eV wide at half its height in the cold, and 0.35 eV at 300 K. The two states' parabolas cross 1.1 eV up, which is the classical barrier to capture without light. Any error in HSE06's gap passes into these energies. Stiff modes rule the phonons' mean energy, and far softer ones the atoms' motion, so that Huang–Rhys factor can't be trusted. In our tests in GaN, this method's emission peaks were 0.15 to 0.9 eV too low.", "That near the valence-band top, and at so high a charge, (+2/+1) may not lie in the gap at all, given the error of the correction for the cell's size.", "The level (+2/+1) lies inside r²SCAN's own valence band, and would leave the gap if it moved with that edge to HSE06's. The charge −1 is stable by only 0.06 eV, which is within this method's error, so it may not be stable at all. Only the nearest neighbours are listed, so longer bonds may be left out. HSE06 often makes so wide a gap too narrow, by a few tenths of an eV or, in the widest, by over 2 eV, so levels may lie further from one edge or both than is given, and one just inside the true gap may be missed. The edges' error also passes into the formation energies of charged states, and of those with a shallow or localised carrier."]}, "run_times": {"this_property": ["Our DFT code, r²SCAN single point (2 atoms, 6×6×6 k-mesh): 4 s on 4 vCPUs (Intel Xeon).", "Our DFT code, HSE06 single point (2 atoms, 6×6×6 k-mesh): 4 s on 16 vCPUs (Intel Xeon).", "Our DFT code, r²SCAN single point with band energies (2 atoms, 7×7×7 k-mesh, bands at 4 k-points): 4 s on 4 vCPUs (Intel Xeon).", "Our DFT code, r²SCAN DFPT Γ-point phonons, permittivity and Born charges with their ground state (2 atoms, 7×7×7 k-mesh, 10×10×10 k-mesh for the density and further k-points of its own for the field's response): 21 s on 4 vCPUs (Intel Xeon).", "pydefect, finite-size charge corrections, 30 runs: 1 to 4 s each on 4 vCPUs, summing to 64 s.", "Its runs, timed or not, include those on the perfect crystal, and any on an element, but not those behind its hull of competing phases."]}}